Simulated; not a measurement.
{"formula": "ZnCO3", "space_group": "R-3c", "property": "point defect", "of": {"defect": "interstitial Zn"}, "method": {"name": "HSE06 supercell at one k-point, with the atoms held where r²SCAN left them after a search in PBEsol, and corrected for its size", "program": "VASP 6.6.1, with our DFT code for the band gap and the permittivities, and pydefect 0.10.1 for the correction", "known_error": "This sort of defect wasn't checked systematically, but donors' levels deeper than 0.1 eV were 0.3 eV from measured ones on average, and anion vacancies' 0.5 eV."}, "notes": ["Charges from +2 to 0 were calculated, in a supercell of 110 atoms whose images lie 10.3 Å apart. There, at one mean-value k-point, away from Γ, VASP relaxed seven defect structures with PBEsol, and then, with r²SCAN, the best at each charge that the defect held. A relaxation stops, often at its first step in the second functional, once it is predicted to gain under 4 meV more in the first or 8 meV in the second, and that gain is counted. One that runs out of steps may have up to 50 meV left. The size correction (after Kumagai and Oba) uses a static permittivity of 8.9 to 10.1 by axis.", "Each charge's spin was chosen at a k-point that splits degenerate levels, and in PBEsol unless another came close there, so a higher one may be the true one. Only its likeliest places were calculated, so a lower one may have been missed. Only the nearest neighbours are listed, so longer bonds may be left out.", "The remaining notes are on the crystal's structure and ground state.", "The gap in r²SCAN is typically 20 to 30% too narrow, by our tests."], "caution": "Some of these results are doubtful; see the notes after them.", "values": {"host_band_gap_eV": 5.83, "stable_charges": [2, 1, 0], "further_charges_may_be_stable": true, "transition_levels": [{"charges": "+2/+1", "above_valence_band_eV": 3.29, "below_conduction_band_eV": 2.54}, {"charges": "+1/0", "above_valence_band_eV": 3.83, "below_conduction_band_eV": 1.99}]}, "structure": {"cell": {"a": 4.65, "c": 14.959}, "sites": [["Zn", "6b", 0, 0, 0], ["C", "6a", 0, 0, 0.25], ["O", "18e", 0.2763, 0, 0.25]], "relaxed_in": "r²SCAN", "starting_structure": "a measured one from the Crystallography Open Database"}, "ground_state": {"method": "r²SCAN", "program": "our DFT code", "energy_above_hull_meV_per_atom": 0, "magnetic_order": "none"}, "notes_on_the_results": {"notes": ["VASP then ran HSE06 on three of the defect's structures and on the perfect cell, with the atoms held. Those are the states that were stable in r²SCAN or might become so, and the hybrid hasn't tested any other charge. The valence-band top is the perfect cell's highest level, moved by r²SCAN's step from its k-point to the true top, and the gap of 5.8 eV is HSE06's by our DFT code.", "As the Fermi level rises through the gap, the defect's charge goes from +2 to +1, then 0. (+2/+1) lies 3.29 eV above the valence-band top and 2.54 eV below the conduction-band bottom. (+1/0) lies 3.83 eV above the valence-band top and 1.99 eV below the conduction-band bottom. No negative state was found to be stable in the gap.", "Counting from the valence-band top, the study from r²SCAN's energies, in the same gap, has (+2/+1) at 3.21 eV; (+1/0) at 3.76 eV.", "At a charge of +2, it has 3 O at 1.85 Å, and one Zn atom has moved 1.3 Å away from it. At a charge of +1, with one unpaired electron and 66% of the atoms' spin on two Zn, it has 3 O at 1.91 Å and 1 Zn at 2.29 Å, and one Zn atom has moved 1.1 Å away from it. At a charge of 0, it has 3 O at 1.98 Å and 1 Zn at 2.13 Å, and one Zn atom has moved 1.1 Å away from it.", "No run was made at a negative charge, since the search stops where PBEsol shows no level of the defect's own for more electrons, so such a state isn't ruled out.", "HSE06 often makes so wide a gap too narrow, by a few tenths of an eV or, in the widest, by over 2 eV, so levels may lie further from one edge or both than is given, and one just inside the true gap may be missed.", "The remaining notes are on the crystal's structure and ground state.", "Learned potentials relaxed some other structures of this formula and put them higher, and DFT didn't calculate them, so one may still be lower."]}, "run_times": {"this_property": ["Our DFT code, r²SCAN single point (10 atoms, 100 k-points): 6 s on 4 vCPUs (AMD EPYC).", "Our DFT code, HSE06 single point with band energies (10 atoms, 4×4×4 k-mesh, bands at 2 k-points): 12 s on 16 vCPUs (AMD EPYC).", "Our DFT code, r²SCAN single point with band energies (10 atoms, 200 k-points, bands at 4 k-points): 6 s on 4 vCPUs (AMD EPYC).", "Our DFT code, r²SCAN DFPT Γ-point phonons, permittivity and Born charges with their ground state (10 atoms, 100 k-points, further k-points of its own for the field's response): 12 s on 16 vCPUs (AMD EPYC).", "pydefect, finite-size charge corrections, 9 runs: 2 to 4 s each on 4 vCPUs, summing to 21 s.", "Its runs, timed or not, include those on the perfect crystal, and the semilocal search for the defect's structures."]}}